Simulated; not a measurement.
{"formula": "CaTiSeO6", "space_group": "P-31c", "property": "effective masses", "method": {"name": "r²SCAN without spin–orbit coupling or phonons, as the bare bands' conductivity masses, averaged over each edge's carriers at 300 K", "program": "The DFT code and BoltzTraP2 26.3.1", "known_error": "We have no test on bands as narrow as its holes', whose masses depend strongly on the functional, and whose real carriers often hop as small polarons, while in our tests the electrons' masses of 12 semiconductors were 8% off HSE06's."}, "notes": ["A carrier's mass is the harmonic mean over directions.", "The distance to the next band is the least at one k-point, among the states within 0.1 eV of the edge.", "The remaining notes are on the crystal's structure and ground state.", "The gap in r²SCAN is typically 20 to 30% too narrow, by our tests."], "structure": {"cell": {"a": 5, "c": 9.957}, "sites": [["Ca", "2b", 0, 0, 0], ["Ti", "2c", "1/3", "2/3", 0.25], ["Se", "2d", "2/3", "1/3", 0.25], ["O", "12i", 0.0238, 0.388, 0.6469]], "relaxed_in": "r²SCAN", "starting_structure": "a calculated one from the Alexandria database"}, "values": {"electron_mass_mₑ": 1.2, "electron_masses_by_direction_mₑ": {"in the ab plane": 0.88, "along c": 5.9}, "electron_density_of_states_mass_mₑ": 1.5, "effective_density_of_conduction_states_at_300_K_per_cm3": 4.8e+19, "conduction_bottom_at": "Γ", "distance_to_the_next_conduction_band_eV": 0.0, "hole_mass_mₑ": 6.0, "hole_masses_by_direction_mₑ": {"in the ab plane": 5.3, "along c": 7.8}, "hole_density_of_states_mass_mₑ": 10, "effective_density_of_valence_states_at_300_K_per_cm3": 8.5e+20, "valence_top_at": "M", "distance_to_the_next_valence_band_eV": 0.0}, "ground_state": {"method": "r²SCAN", "program": "dft", "energy_above_hull_meV_per_atom": 113, "magnetic_order": "none"}, "run_times": {"this_property": ["r²SCAN single point with band energies (18 atoms, 48 k-points, bands at 40 k-points): 12 s on 4 vCPUs (AMD EPYC).", "r²SCAN single point with band energies, 4 runs (18 atoms, 48 k-points): from 12 s (bands at 106 k-points) to 31 s (bands at 320 k-points) on 16 vCPUs (AMD EPYC), summing to 88 s.", "BoltzTraP2, band interpolation and Boltzmann transport (18 atoms, 8 bands, 348 irreducible k-points): 7 s on 4 vCPUs (AMD EPYC).", "Together these used 25 vCPU-minutes."]}}